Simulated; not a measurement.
{"material": "amorphous Nb₆₇Ti₂₀Pb₁₃ oxide", "family": "optical oxide films and glasses", "design": {"base": "Nb", "second": "Pb", "second_percent": 13, "third": "Ti", "third_percent": 20, "fourth": null, "fourth_percent": 0}, "nominal_atomic_percent": {"Nb": 20.9, "O": 68.8, "Pb": 4.06, "Ti": 6.24}, "method": "One cell of this glass, which learned potentials quenched from the melt and DFT then relaxed. One cell's values scatter about the glass's. Springs kept the hot anions from pairing. So fast a quench leaves more disorder than a real glass has, and the composition may really crystallise or unmix. VASP then calculated the cells in r²SCAN+rVV10 at one k-point, without spin. A learned potential proposes how the ions follow a strain or a field, and directions in which it slides are pinned. That can leave one cell's modulus a fifth too high. The moduli are Voigt's averages, an upper bound. Neighbours are counted within 1.32 times the cation's usual distance to its three nearest anions, and their means are over the cations. The mean bond length averages each kind of bond's median. The formation energy is from the elements' crystals and molecules, with no correction. The electrons' responses are plain r²SCAN's. The spectrum is of independent electrons on a finer mesh, with the empty bands raised by HSE06's shift. Tauc's line is fitted where α is 30,000 to 200,000 per cm, and no gap is given where it ends well below the cells' lowest transitions. The index is at 633 nm, from ε∞ in a finite field, with that spectrum's dispersion.", "check_against_measurements": {"summary": "Against measurements on dense films and bulk glasses of oxides and oxynitrides, this method's mean error, and its root-mean-square error in a change, were: density 1% low and 5% (45 cases); Young's modulus 18% low and 21% (29 cases); index 1% high and 3% (34 cases); dielectric constant κ 3% low and 37% (76 cases); Tauc gap 13% low and 23% (31 cases, and 1 with no value). Over amorphous materials of all sorts, they were 1% high and 2% for 50 bond lengths, and 1% high and 13% for 53 coordination numbers. No formation energy or thermal conductivity was compared.", "properties": {"density": {"bar": "met", "least_change_taken_as_resolved": "12%"}, "Young's modulus": {"bar": "missed, with an error in a change of 21% (23% among films), against a bar of 11% and 64% for predicting no change", "least_change_taken_as_resolved": "26%"}, "refractive index": {"bar": "missed, with an error in a change of 4.1% among films, against a bar of 3.5% and 19% for predicting no change", "least_change_taken_as_resolved": "7%"}, "dielectric constant κ": {"bar": "missed, with an error in a change of 37% (45% among films), against a bar of 15% and 90% for predicting no change", "least_change_taken_as_resolved": "57%"}, "Tauc gap": {"bar": "missed, with an error in a change of 23%, against a bar of 9% and 39% for predicting no change", "least_change_taken_as_resolved": "26%"}, "mean bond length": {"bar": "missed, with an error in a change of 2.7% among films, against a bar of 2% and 22% for predicting no change", "least_change_taken_as_resolved": "4%"}, "mean coordination number": {"bar": "missed, with an error in a change of 13% (15% among films), against a bar of 10% and 69% for predicting no change", "least_change_taken_as_resolved": "17%"}}}, "atoms_in_the_cell": {"Nb": 22, "O": 71, "Pb": 4, "Ti": 6}, "density_g_per_cm3": 4.632, "youngs_modulus_gpa": 61.297, "mean_coordination": 5.469, "mean_bond_length_angstrom": 2.014, "formation_energy_ev_per_atom": -2.793, "static_dielectric_constant": 26.16, "refractive_index": 2.19, "tauc_gap_ev": 4.006, "bulk_modulus_gpa": 48.96, "shear_modulus_gpa": 23.734, "electronic_dielectric_constant": 4.536, "hse06_gap_between_levels_at_gamma_ev": 4.119, "failures": [], "structure_from_the_learned_potential": {"cubic_cell_side_angstrom": 11.59, "positions_angstrom": {"Nb": [[7.843, 2.667, 8.711], [6.831, 10.546, 0.0], [3.254, 10.411, 0.52], [8.944, 11.192, 4.976], [9.03, 5.565, 7.088], [5.125, 7.098, 9.692], [8.124, 4.583, 3.927], [2.444, 8.976, 3.763], [11.589, 5.755, 9.073], [0.979, 1.699, 7.735], [11.149, 2.543, 4.486], [0.36, 6.82, 6.058], [8.24, 7.716, 9.362], [5.925, 0.663, 6.648], [6.635, 9.018, 6.672], [4.903, 3.436, 8.765], [3.239, 7.109, 1.163], [8.815, 10.775, 8.443], [2.149, 4.024, 10.727], [0.153, 10.834, 10.264], [10.661, 2.711, 11.293], [5.24, 6.59, 4.24]], "O": [[3.043, 0.121, 1.778], [11.232, 6.65, 3.89], [11.237, 5.176, 7.302], [11.4, 9.632, 0.046], [0.922, 7.377, 7.755], [4.79, 7.552, 11.449], [1.375, 9.805, 9.091], [4.663, 1.025, 5.111], [9.196, 5.245, 2.453], [8.951, 2.973, 10.425], [4.893, 1.523, 7.896], [2.716, 2.851, 4.957], [3.709, 3.134, 10.446], [10.034, 9.932, 4.061], [11.421, 6.126, 1.066], [10.93, 0.849, 11.035], [9.116, 3.855, 7.978], [10.089, 8.2, 1.99], [1.065, 1.138, 4.148], [8.426, 8.905, 7.763], [1.874, 11.272, 11.106], [0.263, 3.721, 3.168], [10.044, 6.951, 6.118], [4.932, 10.713, 11.289], [0.047, 2.573, 6.331], [5.98, 7.485, 5.788], [9.926, 2.802, 1.309], [7.245, 0.327, 4.762], [2.453, 8.556, 11.397], [1.676, 5.531, 5.618], [6.165, 8.296, 8.58], [1.427, 2.766, 9.111], [4.548, 5.056, 4.934], [9.939, 1.124, 4.161], [7.025, 9.418, 1.387], [7.647, 6.416, 7.948], [10.227, 9.976, 9.339], [6.963, 6.202, 3.547], [9.804, 6.61, 8.891], [2.733, 5.462, 0.367], [0.99, 8.419, 5.021], [7.194, 3.237, 3.297], [8.507, 0.848, 9.165], [2.02, 7.303, 2.528], [9.547, 11.294, 6.724], [3.588, 9.178, 2.015], [0.829, 9.648, 2.72], [5.339, 10.267, 6.005], [7.853, 9.5, 5.352], [4.859, 5.29, 9.446], [3.529, 7.795, 8.939], [3.533, 3.846, 7.457], [6.368, 2.619, 9.975], [7.443, 0.552, 0.59], [7.04, 6.793, 10.466], [4.648, 6.615, 2.372], [7.772, 9.782, 10.138], [7.413, 1.747, 6.988], [6.876, 10.876, 7.731], [0.324, 7.321, 10.298], [7.807, 5.059, 5.769], [2.911, 10.699, 4.343], [2.322, 0.743, 6.792], [9.786, 3.843, 4.715], [11.559, 0.456, 8.521], [1.024, 2.981, 0.23], [6.432, 3.865, 7.87], [1.878, 5.38, 9.382], [9.293, 7.728, 11.106], [3.86, 7.99, 4.469], [11.16, 4.423, 10.273]], "Pb": [[0.719, 0.352, 2.031], [7.659, 7.165, 1.278], [7.43, 2.798, 0.683], [5.384, 10.883, 3.737]], "Ti": [[2.74, 0.963, 5.052], [11.037, 5.356, 2.62], [3.069, 4.341, 5.787], [11.062, 8.604, 3.436], [1.85, 8.187, 9.51], [10.88, 7.816, 0.297]]}}, "structure_relaxed_by_dft": {"cubic_cell_side_angstrom": 11.548, "positions_angstrom": {"Nb": [[7.899, 2.777, 8.688], [6.812, 10.615, 11.501], [3.235, 10.306, 0.521], [8.842, 11.068, 4.843], [8.948, 5.721, 7.083], [5.167, 7.176, 9.667], [8.07, 4.569, 3.866], [2.455, 8.939, 3.731], [11.547, 5.575, 8.955], [0.713, 1.386, 7.732], [11.131, 2.48, 4.508], [0.332, 6.821, 6.005], [8.544, 7.964, 9.345], [6.077, 0.813, 6.505], [6.52, 9.067, 6.687], [4.98, 3.505, 8.743], [3.162, 7.014, 1.14], [9.007, 10.869, 8.314], [2.06, 3.938, 10.653], [0.061, 10.61, 10.344], [10.652, 2.589, 11.315], [5.176, 6.525, 4.225]], "O": [[3.085, 0.074, 1.777], [11.192, 6.518, 3.958], [11.149, 5.164, 7.123], [11.32, 9.376, 0.102], [0.882, 7.33, 7.76], [4.76, 7.496, 11.431], [1.314, 9.725, 9.115], [4.577, 1.113, 5.057], [9.068, 5.209, 2.363], [8.971, 2.977, 10.451], [5.008, 1.699, 7.751], [2.483, 2.793, 5.374], [3.651, 3.136, 10.291], [10.035, 10.004, 3.805], [11.397, 5.836, 1.188], [10.79, 0.685, 11.087], [9.146, 4.083, 8.134], [10.082, 7.989, 2.028], [1.106, 1.093, 4.195], [8.369, 9.037, 7.686], [1.755, 11.133, 11.164], [0.432, 3.61, 3.2], [9.962, 7.082, 6.129], [4.892, 10.604, 11.214], [11.326, 2.359, 6.437], [5.999, 7.566, 5.633], [9.958, 2.771, 1.38], [7.208, 0.492, 4.684], [2.407, 8.47, 11.405], [1.734, 5.601, 5.637], [5.744, 8.548, 8.315], [1.259, 2.468, 9.047], [4.554, 4.944, 4.916], [9.938, 1.182, 4.039], [7.117, 9.48, 1.322], [7.651, 6.703, 7.984], [10.071, 9.592, 9.368], [6.892, 6.135, 3.516], [9.907, 6.675, 8.847], [2.644, 5.381, 0.275], [0.935, 8.419, 4.978], [7.151, 3.188, 3.283], [8.578, 0.956, 9.033], [1.925, 7.244, 2.473], [9.623, 11.236, 6.521], [3.6, 9.087, 2.043], [0.848, 9.583, 2.661], [5.365, 10.37, 5.935], [7.853, 9.538, 5.208], [5.096, 5.347, 9.54], [3.44, 7.611, 8.992], [3.637, 4.104, 7.527], [6.416, 2.675, 9.942], [7.289, 0.691, 0.593], [7.062, 7.423, 10.362], [4.553, 6.529, 2.377], [7.784, 10.008, 10.016], [7.526, 1.946, 6.89], [7.042, 11.022, 7.549], [0.427, 7.035, 10.335], [7.858, 5.064, 5.752], [2.906, 10.626, 4.383], [2.145, 0.502, 6.883], [9.872, 3.954, 4.491], [11.111, 0.159, 8.548], [1.06, 2.785, 0.234], [6.52, 3.985, 7.853], [1.852, 5.176, 9.164], [9.379, 7.489, 11.146], [3.716, 7.826, 4.516], [11.237, 4.292, 10.265]], "Pb": [[0.728, 0.37, 2.051], [7.635, 7.21, 1.247], [7.406, 2.922, 0.704], [5.325, 11.009, 3.621]], "Ti": [[2.701, 0.918, 5.193], [10.933, 5.125, 2.781], [3.058, 4.371, 5.861], [11.041, 8.566, 3.411], [1.772, 8.058, 9.457], [10.959, 7.489, 0.402]]}}, "run_times": ["melt and quench on the learned potential PET-MAD-S 1.6, 6 runs (96 to 103 atoms): 8,504 to 9,189 s each on 4 vCPUs (AMD EPYC).", "r²SCAN+rVV10 relaxation in VASP, 6 runs (96 to 103 atoms): 462 to 1,711 s each on 16 vCPUs (AMD EPYC, Intel Xeon).", "r²SCAN response to a field in VASP, 4 runs (96 to 103 atoms): 1,739 to 5,311 s each on 16 vCPUs (AMD EPYC, Intel Xeon).", "r²SCAN response to a field in VASP (again, by damped steps, as the Born charges had missed their sum rule), 4 runs (96 to 103 atoms): 4,152 to 8,467 s each on 16 vCPUs (AMD EPYC).", "r²SCAN+rVV10 force constants in VASP, 4 runs (96 to 103 atoms): 740 to 1,270 s each on 16 vCPUs (AMD EPYC, Intel Xeon).", "r²SCAN+rVV10 elastic constants in VASP, 5 runs (96 to 103 atoms): 1,088 to 2,005 s each on 16 vCPUs (AMD EPYC, Intel Xeon).", "HSE06 levels in VASP, 4 runs (96 to 103 atoms): 220 to 487 s each on 16 vCPUs (AMD EPYC, Intel Xeon).", "r²SCAN optical spectrum in VASP, 4 runs (96 to 103 atoms): 785 to 1,109 s each on 16 vCPUs (AMD EPYC, Intel Xeon).", "r²SCAN+rVV10 elastic constants in VASP, with no result: 1,892 s on 16 vCPUs (AMD EPYC)."]}